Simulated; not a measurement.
{"title": "Selective deposition: binding and first reactions of SiMe₃(NMe₂) [(dimethylamino)trimethylsilane] on Si(100)-(2×1), with one Cl on each dimer atom", "notation": "A star marks what is bound to the surface. Me is methyl and NMe₂ is dimethylamido.", "series": [{"series": "Selective deposition: SiMe₃(NMe₂) [(dimethylamino)trimethylsilane] on each surface", "what_changes": "the surface"}, {"series": "Selective deposition: each inhibitor on Si(100)-(2×1), with one Cl on each dimer atom", "what_changes": "the inhibitor"}], "method": {"slab": "The slab was cut from the bulk crystal, with 7 atomic layers and an H-capped back. The lowest 2 layers and their H are held. For this record DFT relaxed all but the 32 held atoms of the slab's 80 (Si₅₆H₁₆Cl₈), in a periodic cell of 10.87 by 10.87 Å at 90° (1.18 nm²) that is 32.5 Å high.", "dft": "Plane-wave PAW DFT, with a cutoff of 510 eV (around which the plane waves fade out), a 2×2 mesh of k-points shifted from Γ by 0.5 and 0.5 of a step, Gaussian smearing of 0.01 eV and a dipole correction. Each gas is one molecule in a box, at the same cutoff. Structures were converged on r²SCAN+rVV10's own forces, to 0.03 eV/Å unless a doubt says otherwise, by our optimiser, in which a learned potential only chooses the next point. Each energy is then a single point with a search for lower electronic states, magnetic ones included. The values in HSE06-D3(BJ), optB88-vdW, rev-vdW-DF2 and ωB97M-V are such single points on r²SCAN+rVV10's structures, and not those methods' own minima or saddles. ωB97M-V was run only where r²SCAN+rVV10 gives the slab a gap of over 1.2 eV in all the states concerned.", "search_for_poses": "Poses of the whole molecule were proposed by the learned potential PET-MAD-S 1.6.0 and another learned potential, from 240 starts and by brief heating. DFT relaxed 6 of the lowest. The bound state is the lowest that stayed whole, of those and of the reactions' own starts, and a lower one may exist.", "search_for_reactions": "The sorts of reaction were chosen by rule, from the molecule's groups and the face's sites. Each was searched with the potential PET-MAD (PET-MAD-S 1.6, learned from r²SCAN without spin), with D3(BJ) added, from many docked starts at a few sites of each kind and from the lowest poses, by climbing from half-made bonds and by driving them. A second search with a learned potential proposed further paths. DFT followed the likeliest paths of the likeliest sorts, going by their tops and by how firmly their products are held. A product is its own path's, and a lower one may lie at another site. A saddle has a negative curvature in DFT, and was followed down on both sides. No barrier was searched for between the gas, the bound state and a path's own start, unless its outcome or doubts say so. A lower path, or another reaction altogether, may exist.", "warnings": "The optimiser's points go through the program's interface for dynamics, which can warn of a trajectory's energy whenever the search jumps to an unrelated structure. A real change of electronic state at a given structure shows against its single point, and is then listed as a doubt.", "states": "All of these are r²SCAN+rVV10's, unless a key names another method. An atom's number is its place in the cell, and a bonded neighbour is any atom within about 1.3 times the sum of the covalent radii, which at a saddle can be a mere contact. Energies count from the surface before the step, with any arriving gas far away. An imaginary wavenumber is from DFT's curvature along a direction that the optimiser's model gave, so its size is a lower limit. Bader's charges are left out where their basins were doubtful, and on a slab with covalent bonds between like atoms, where their signs can mislead. Löwdin's are on another scale, and are too positive by the electrons that their orbitals miss, as their mean shows. A slab's gap and edges are those of the whole thin slab at its k-points, surface states and underside included, so they aren't the material's own. Those points omit Γ, so they can overstate even the slab's gap, and serve only to compare states. Where a molecule has no bound empty level, its LUMO is a state of its box. The dipole is the whole cell's, and is positive where its positive end is on top. Lists of vibrations hold the other atoms still, and so can give a smaller imaginary one. Positions are those of the molecule and the atoms that hold it, with the vacuum along +z."}, "known_errors": ["This method's transition states missed our check against measurements: r²SCAN+rVV10 put 18 of 19, mostly of small molecules on silicon and metals, lower against the gas than experiments do, and was off by 0.38 eV on average (76% of their mean size, or 3.7 decades in a rate at 250 °C), and rev-vdW-DF2 by 0.30 eV (59%). A second check judged r²SCAN+rVV10's mean errors by pass marks that we fixed beforehand. Its measurements are mostly of small molecules, and its desorptions mostly of weakly bound ones, near 200 K. The 55 free-energy barriers to desorption from metals were 22% off, mostly too high, which passes, but is no better than guessing one value for all (rev-vdW-DF2 was 30% off, mostly too low, and misses). Without Au and Ag r²SCAN+rVV10's error is 32%, which would miss. The 31 on bare oxides and graphite were 18% off, which passes (rev-vdW-DF2 was 29% off, and misses). The 20 prefactors of desorption were 1.5 decades off, mostly too high, which only just passes, but is no better than guessing one value for all. The 16 free-energy barriers to a first reaction on metals were 26% off, mostly too low, which misses (rev-vdW-DF2 was 26% off, mostly too low, and misses). The 14 free-energy barriers to a layer's decomposition on metals were 51% off, mostly too high, which misses, and is no better than guessing one value for all (rev-vdW-DF2 was 50% off, and misses). The worst was four times too high, in a perfect layer that left its fragments no free site, and 3 more layers gave no value. The 10 chances that a precursor reacts at a collision were 4.2 decades off, too high in 8, which misses, and is no better than guessing one value for all (rev-vdW-DF2 was 4.0 decades off, too high in 8, and misses). About half of those references are our estimates from the dose that saturates a face, whereas the calculation is for its best site. The 12 chances that H₂ or CH₄ reacts at a collision with a metal were 1.6 decades off, too high in 12, which passes (rev-vdW-DF2 was 1.0 decades off, too high in 10, and passes). The 43 full layers' densities were 27% off, which misses. On metals the outcome was right for 42 of 43 molecules that react on heating, and 18 of 27 that leave whole, which misses. Another 5 of its slowest cases hadn't ended. No rate was checked for a precursor of Mo, Ru or Hf, on a native oxide, or for any precursor on a layer.", "In r²SCAN+rVV10, 39 bound states moved by 0.02 eV on average (1% of the binding), and by 0.2 eV at most. The tops of 34 fastest reactions moved by 0.11 eV (11% of the barrier): four were lower by 0.1 to 0.5 eV, and three were higher, the worst by 0.8 and 1.2 eV. Once a slower reaction's top fell by 0.5 eV, which made it the fastest. Both searches share their potentials and their rules for sites, so they can miss the same path.", "Outside the rates, energies are electronic ones, extrapolated to no smearing, with no zero-point, thermal or entropy terms and no spin–orbit coupling. They hold for this slab and coverage, and the slab's size wasn't varied for this case.", "The face is one ideal slab, without steps, defects or impurities other than any that its description names, and it carries one such molecule in each cell.", "These are calculated steps on ideal slabs, and no forecast of whether or where a film grows, even where the methods agree. A rule that we built on such steps called 22 of 50 published cases of selective deposition rightly (44%), where always saying “no selectivity” gets 25."], "binding": {"value": {"quantity": "adsorption energy, which is negative where it binds. With its sign turned it's the barrier to desorption, if none lies in the way of adsorption", "eV": {"r²SCAN+rVV10": -0.47, "HSE06-D3(BJ)": -0.49, "optB88-vdW": -0.63, "rev-vdW-DF2": -0.44}, "agreement": "The slab's 4 methods with dispersion agree on the sign, and span 0.19 eV, or 40% of r²SCAN+rVV10's value."}, "relaxed_poses_above_the_lowest_in_r²SCAN+rVV10_eV": "0.00, 0.00, 0.00, 0.02, 0.02, 0.08. These are the relaxations' own energies, before any search for a lower magnetic state.", "held_by": "no bond or hydrogen bond, going by distances", "shortest_distances_Å": {"its N to the face's Cl": 3.03}, "states": {"the surface alone": {"bonded_neighbours_Å": {"Cl79": "Si55 2.06"}, "loewdin_charges_e": {"Cl79": -0.2, "mean of all atoms": 0.04}, "gap_eV": {"r²SCAN+rVV10": 1.5, "HSE06-D3(BJ)": 1.95}, "band_edges_from_the_vacuum_eV": {"r²SCAN+rVV10": {"highest_filled": -6.22, "lowest_empty": -4.71}, "HSE06-D3(BJ)": {"highest_filled": -6.55, "lowest_empty": -4.6}}, "dipole_e_Å": -0.66}, "the free molecule": {"bonded_neighbours_Å": {"Si81": "N95 1.73, C82 1.87, C86 1.87, C90 1.88", "N95": "C94 1.45, C96 1.45, Si81 1.73"}, "loewdin_charges_e": {"Si81": 1.33, "N95": -0.48, "mean of all atoms": 0.03}, "homo_lumo_gap_eV": {"r²SCAN+rVV10": 4.76, "HSE06-D3(BJ)": 5.12}}, "the bound molecule": {"bonded_neighbours_Å": {"Cl79": "Si55 2.06", "Si81": "N95 1.74, C82 1.87, C86 1.87, C90 1.88", "N95": "C96 1.45, C94 1.45, Si81 1.74"}, "loewdin_charges_e": {"Cl79": -0.17, "Si81": 1.31, "N95": -0.47, "mean of all atoms": 0.04}, "gap_eV": {"r²SCAN+rVV10": 0.49, "HSE06-D3(BJ)": 1.2}, "dipole_e_Å": -0.54}}, "vibrations": {"method": "r²SCAN+rVV10, harmonic, with imaginary wavenumbers written as negative", "moving_atoms": "C5H15NSi", "zero_point_energy_less_the_reactants_eV": 0.02, "wavenumbers_per_cm": [3108, 3105, 3100, 3094, 3093, 3091, 3088, 3086, 3017, 3015, 3010, 2996, 2981, 2935, 2931, 1517, 1496, 1478, 1470, 1468, 1458, 1454, 1450, 1447, 1443, 1440, 1432, 1304, 1272, 1265, 1263, 1193, 1161, 1114, 1084, 1003, 860, 848, 846, 767, 745, 685, 675, 673, 665, 580, 370, 334, 315, 243, 236, 221, 210, 199, 192, 185, 177, 149, 114, 69, 64, 61, 44, 31, 21, 12]}, "positions_Å": "Si55 8.65 10.37 14.93; Cl79 8.15 10.85 16.87; Si81 8.64 12.09 20.37; C82 10.36 11.48 19.95; H83 10.43 11.15 18.91; H84 11.08 12.28 20.10; H85 10.67 10.64 20.59; C86 8.27 13.69 19.47; H87 9.07 14.41 19.68; H88 7.33 14.14 19.79; H89 8.23 13.54 18.39; C90 8.54 12.40 22.21; H91 7.55 12.76 22.50; H92 9.27 13.16 22.53; H93 8.74 11.49 22.78; C94 7.75 9.48 19.98; N95 7.50 10.89 19.83; C96 6.08 11.19 19.73; H97 8.82 9.27 20.00; H98 7.32 8.92 19.13; H99 7.30 9.06 20.90; H100 5.92 12.26 19.62; H101 5.52 10.85 20.62; H102 5.64 10.70 18.85"}, "reactions": [{"sort": "a swap of its NMe₂ for the face's Cl", "equation": "Cl* + SiMe₃(NMe₂) → NMe₂* + SiMe₃Cl", "reacting_bonds": {"where_the_path's_search_began": "in place of a Cl atom bonded to one Si", "bonds_to_form": ["Si81–Cl76", "N95–Si52"], "bonds_to_break": ["Cl76–Si52", "Si81–N95"]}, "outcome": "One saddle was found on the path. At the path's start the molecule had already made a five-fold adduct with the face. Driven back in DFT, that crossed a saddle at about +0.59 eV in r²SCAN+rVV10, which isn't clearly above the rest of the path.", "doubts": ["Some of these results are doubtful; see the notes after them."], "values": [{"quantity": "barrier, from the bound molecule to the highest saddle", "eV": {"r²SCAN+rVV10": 1.86, "HSE06-D3(BJ)": 1.85, "optB88-vdW": 1.87, "rev-vdW-DF2": 1.84}, "agreement": "The slab's 4 methods with dispersion span 0.03 eV, or 2% of r²SCAN+rVV10's value."}, {"quantity": "energy of the highest saddle, from the reactants apart", "eV": {"r²SCAN+rVV10": 1.4, "HSE06-D3(BJ)": 1.36, "optB88-vdW": 1.24, "rev-vdW-DF2": 1.4, "ωB97M-V": 1.07}, "agreement": "The slab's 5 methods with dispersion agree on the sign, and span 0.33 eV, or 24% of r²SCAN+rVV10's value."}, {"quantity": "reaction energy with all the products on the surface, from the reactants apart", "eV": {"r²SCAN+rVV10": -0.58, "HSE06-D3(BJ)": -0.6, "optB88-vdW": -0.69, "rev-vdW-DF2": -0.52, "ωB97M-V": -0.65}, "agreement": "The slab's 5 methods with dispersion agree on the sign, and span 0.17 eV, or 29% of r²SCAN+rVV10's value."}, {"quantity": "reaction energy with the by-product in the gas, from the reactants apart", "eV": {"r²SCAN+rVV10": -0.3, "HSE06-D3(BJ)": -0.28, "optB88-vdW": -0.3, "rev-vdW-DF2": -0.27, "ωB97M-V": -0.33}, "agreement": "The slab's 5 methods with dispersion agree on the sign, and span 0.06 eV, or 20% of r²SCAN+rVV10's value."}, {"quantity": "desorption energy of the by-product, which includes the surface's relaxation afterwards, with no barrier searched for", "eV": {"r²SCAN+rVV10": 0.28, "HSE06-D3(BJ)": 0.32, "optB88-vdW": 0.38, "rev-vdW-DF2": 0.25, "ωB97M-V": 0.32}, "agreement": "The slab's 5 methods with dispersion agree on the sign, and span 0.13 eV, or 46% of r²SCAN+rVV10's value."}], "states": [{"state": "the path's start", "is": "a minimum", "energy_eV": 0.51, "lengths_Å": {"Si81–Cl76": 3.12, "N95–Si52": 2.08, "Cl76–Si52": 2.24, "Si81–N95": 1.89}, "bonded_neighbours_Å": {"Si52": "N95 2.08, Cl76 2.24, Si44 2.40, Si43 2.40, Si49 2.59", "Cl76": "Si52 2.24", "Si81": "C82 1.86, C86 1.86, C90 1.88, N95 1.89", "N95": "C96 1.50, C94 1.50, Si81 1.89, Si52 2.08"}, "loewdin_charges_e": {"Si52": 0.46, "Cl76": -0.33, "Si81": 1.27, "N95": -0.37, "mean of all atoms": 0.04}, "gap_eV": {"r²SCAN+rVV10": 1.49, "HSE06-D3(BJ)": 1.94}, "dipole_e_Å": 0.15}, {"state": "the saddle", "is": "a saddle", "energy_eV": 1.4, "lengths_Å": {"Si81–Cl76": 2.33, "N95–Si52": 1.85, "Cl76–Si52": 2.92, "Si81–N95": 2.32}, "angles_deg": {"Si52–Cl76–Si81": 89, "N95–Si81–Cl76": 75, "Cl76–Si52–N95": 68, "Si81–N95–Si52": 125}, "imaginary_wavenumber_per_cm": 124, "bonded_neighbours_Å": {"Si52": "N95 1.85, Si44 2.38, Si43 2.40, Si49 2.45", "Cl76": "Si81 2.33", "Si81": "C82 1.86, C86 1.89, C90 1.90, N95 2.32, Cl76 2.33", "N95": "C94 1.49, C96 1.49, Si52 1.85, Si81 2.32"}, "loewdin_charges_e": {"Si52": 0.47, "Cl76": -0.35, "Si81": 1.2, "N95": -0.4, "mean of all atoms": 0.04}, "gap_eV": {"r²SCAN+rVV10": 1.53, "HSE06-D3(BJ)": 1.98}, "dipole_e_Å": -0.16}, {"state": "the path's end", "is": "a minimum", "energy_eV": -0.58, "lengths_Å": {"Si81–Cl76": 2.09, "N95–Si52": 1.71, "Cl76–Si52": 5.93, "Si81–N95": 5.12}, "bonded_neighbours_Å": {"Si52": "N95 1.71, Si43 2.37, Si44 2.40, Si49 2.43", "Cl76": "Si81 2.09", "Si81": "C82 1.86, C86 1.86, C90 1.86, Cl76 2.09", "N95": "C94 1.45, C96 1.46, Si52 1.71"}, "loewdin_charges_e": {"Si52": 0.51, "Cl76": -0.3, "Si81": 1.25, "N95": -0.43, "mean of all atoms": 0.04}, "gap_eV": {"r²SCAN+rVV10": 1.32, "HSE06-D3(BJ)": 1.85}, "dipole_e_Å": -0.11}, {"state": "the surface after the step", "is": "a minimum", "lengths_Å": {"N95–Si52": 1.71}, "bonded_neighbours_Å": {"Si52": "N95 1.71, Si43 2.38, Si44 2.40, Si49 2.42", "N95": "C94 1.45, C96 1.46, Si52 1.71"}, "loewdin_charges_e": {"Si52": 0.51, "N95": -0.43, "mean of all atoms": 0.04}, "gap_eV": {"r²SCAN+rVV10": 1.34, "HSE06-D3(BJ)": 1.85}, "band_edges_from_the_vacuum_eV": {"r²SCAN+rVV10": {"highest_filled": -5.64, "lowest_empty": -4.3}, "HSE06-D3(BJ)": {"highest_filled": -6.04, "lowest_empty": -4.19}}, "dipole_e_Å": -0.38}, {"state": "the leaving gas", "is": "a molecule of SiC₃H₉Cl", "lengths_Å": {"Si81–Cl76": 2.08}, "bonded_neighbours_Å": {"Cl76": "Si81 2.08", "Si81": "C82 1.86, C86 1.86, C90 1.86, Cl76 2.08"}, "loewdin_charges_e": {"Cl76": -0.31, "Si81": 1.26, "mean of all atoms": 0.04}, "homo_lumo_gap_eV": {"r²SCAN+rVV10": 7.09, "HSE06-D3(BJ)": 7.35}}], "vibrations_at_its_top": {"method": "r²SCAN+rVV10, harmonic, with imaginary wavenumbers written as negative", "moving_atoms": "C5H15ClNSi2", "zero_point_energy_less_the_reactants_eV": 0.12, "wavenumbers_per_cm": [3175, 3162, 3149, 3148, 3133, 3117, 3114, 3112, 3091, 3080, 3039, 3026, 3021, 3017, 3009, 1511, 1488, 1479, 1475, 1472, 1461, 1455, 1449, 1444, 1438, 1435, 1425, 1280, 1271, 1262, 1192, 1145, 1139, 1114, 1018, 887, 875, 845, 834, 786, 765, 709, 702, 639, 626, 608, 475, 427, 413, 366, 324, 310, 304, 297, 279, 270, 260, 260, 241, 234, 221, 207, 192, 180, 175, 151, 130, 108, 88, 79, 62, -142]}, "positions_Å": {"the saddle": "Si43 4.04 1.46 13.87; Si44 6.68 4.15 13.85; Si49 3.12 5.00 14.83; Si52 4.87 3.31 15.15; Cl76 7.42 2.37 16.21; Si81 6.42 2.18 18.31; C82 5.62 0.50 18.22; H83 5.40 0.18 17.20; H84 6.30 -0.24 18.65; H85 4.70 0.47 18.80; C86 8.16 2.16 19.04; H87 8.85 1.49 18.52; H88 8.11 1.88 20.09; H89 8.59 3.16 18.98; C90 5.64 3.11 19.77; H91 6.17 4.03 20.01; H92 5.82 2.42 20.60; H93 4.57 3.31 19.74; C94 3.53 2.94 17.48; N95 4.89 3.33 16.99; C96 5.27 4.72 17.38; H97 3.57 1.96 17.93; H98 2.80 2.90 16.67; H99 3.15 3.66 18.20; H100 6.34 4.78 17.52; H101 4.77 5.01 18.29; H102 5.00 5.46 16.62", "the surface after the step": "Si43 4.02 1.45 13.79; Si44 6.69 4.12 13.77; Si49 3.18 4.97 14.91; Si52 4.87 3.25 15.08; C94 5.51 1.56 17.21; N95 5.10 2.87 16.72; C96 5.24 3.89 17.76; H97 6.55 1.59 17.56; H98 5.44 0.80 16.42; H99 4.87 1.25 18.04; H100 6.24 3.85 18.19; H101 4.51 3.72 18.55; H102 5.09 4.89 17.35"}, "notes_on_the_results": {"doubts": ["The path's start lies 0.51 eV above the reactants apart. No path up to it was converged, so a higher saddle may lie there."]}}], "other_sorts_that_were_searched": [{"sort": "scission of its Si–NMe₂ bond", "equation": "SiMe₃(NMe₂) → SiMe₃* + NMe₂*", "outcome": "The potential ranked it behind those above, so DFT didn't follow it."}], "rates": {"about": "Rates are by transition-state theory, from each named method's energies on r²SCAN+rVV10's structures, with a value for each temperature. The spread is the range of the methods' logarithms. rev-vdW-DF2 and optB88-vdW are close kin, so their agreement shows little. Gases are ideal, with their translation, rigid rotation, symmetry number and spin. Calculated vibrations are r²SCAN+rVV10's harmonic ones, of the whole molecule and of the surface's light atoms that it engages. A small imaginary one counts as real, and any under 50 cm⁻¹ is raised to that. Every site is taken to cover 0.2 nm², to match the calculated one, to ignore its neighbours and to trap each molecule that strikes it while it's empty. Desorption follows from that by detailed balance. “At once” marks a constant over kT/h, about 10¹³ s⁻¹, where this theory fails and no spread is given. A reaction's rate is how fast an unreacted site is converted for good, if that were its only reaction. A product can fall back until its by-product leaves, or until a further step uses it up, which is assumed to take a second. Only the time that a site spends unreacted is counted, so a rate can exceed that step's. The rate includes the wait for a molecule, so it can't exceed the collisions, and methods that all reach that limit may still differ on the barrier. Tunnelling, other conformers and a weakly bound molecule's free gliding are left out, so the spread isn't the whole error. These are single steps on an ideal face, and not rates of growth.", "celsius": [150, 250, 350, 450], "gas_pressure_Pa": 10, "log10_collisions_with_a_site_per_second": [4.4, 4.3, 4.3, 4.3], "the_whole_molecule": {"vibrations": "calculated", "entropy_of_adsorption_J_per_mol_K_at_250_C_and_1_bar": -168, "desorption": {"log10_rate_constant_per_second": {"r²SCAN+rVV10": [12.6, "at once", "at once", "at once"], "rev-vdW-DF2": [12.9, "at once", "at once", "at once"], "optB88-vdW": [10.7, 11.9, 12.7, "at once"], "HSE06-D3(BJ)": [12.3, "at once", "at once", "at once"], "spread": [2.2, null, null, null]}}, "log10_share_of_sites_taken_if_it_did_not_react": {"r²SCAN+rVV10": [-8.2, -9.1, -9.7, -10.1], "rev-vdW-DF2": [-8.5, -9.4, -9.9, -10.3], "optB88-vdW": [-6.3, -7.6, -8.4, -9.0], "HSE06-D3(BJ)": [-7.9, -8.9, -9.5, -9.9], "spread": [2.2, 1.8, 1.5, 1.3]}}, "reactions": [{"equation": "Cl* + SiMe₃(NMe₂) → NMe₂* + SiMe₃Cl", "vibrations": "calculated", "over_its_transition_state_from_the_bound_molecule": {"log10_prefactor_per_second_at_250_C": 8.8, "arrhenius_activation_energy_eV_at_250_C": {"r²SCAN+rVV10": 1.91, "rev-vdW-DF2": 1.88, "optB88-vdW": 1.91, "HSE06-D3(BJ)": 1.89}, "log10_rate_constant_per_second": {"r²SCAN+rVV10": [-13.9, -9.6, -6.6, -4.5], "rev-vdW-DF2": [-13.6, -9.3, -6.4, -4.3], "optB88-vdW": [-14.0, -9.6, -6.7, -4.5], "HSE06-D3(BJ)": [-13.7, -9.4, -6.5, -4.4], "spread": [0.4, 0.3, 0.3, 0.2]}}, "log10_reverse_rate_constant_per_second": {"r²SCAN+rVV10": [-14.4, -9.9, -6.8, -4.6], "rev-vdW-DF2": [-13.7, -9.3, -6.3, -4.2], "optB88-vdW": [-13.9, -9.4, -6.4, -4.3], "HSE06-D3(BJ)": [-14.3, -9.7, -6.7, -4.5], "ωB97M-V": [-11.3, -7.4, -4.7, -2.8], "spread": [3.1, 2.5, 2.1, 1.8]}, "desorption_of_its_by_product": {"log10_rate_constant_per_second": {"r²SCAN+rVV10": ["at once", "at once", "at once", "at once"], "rev-vdW-DF2": ["at once", "at once", "at once", "at once"], "optB88-vdW": [12.7, "at once", "at once", "at once"], "HSE06-D3(BJ)": ["at once", "at once", "at once", "at once"], "ωB97M-V": ["at once", "at once", "at once", "at once"]}}, "log10_chance_that_a_colliding_molecule_reacts_before_it_leaves": {"r²SCAN+rVV10": [-26.5, -23.0, -20.6, -18.8], "rev-vdW-DF2": [-26.5, -23.0, -20.6, -18.8], "optB88-vdW": [-24.7, -21.5, -19.4, -17.8], "HSE06-D3(BJ)": [-26.1, -22.6, -20.3, -18.6], "spread": [1.8, 1.5, 1.2, 1.0]}, "log10_rate_per_site_per_second": {"r²SCAN+rVV10": [-22.1, -18.7, -16.3, -14.6], "rev-vdW-DF2": [-22.1, -18.7, -16.3, -14.6], "optB88-vdW": [-20.3, -17.2, -15.1, -13.5], "HSE06-D3(BJ)": [-21.7, -18.3, -16.0, -14.3], "spread": [1.8, 1.5, 1.2, 1.1]}}]}, "run_times": ["placing of the adsorbate's starts, by geometry alone: 4 s on 4 vCPUs (AMD EPYC).", "relaxations with a learned potential, and not DFT, 2 runs (102 atoms): 2 to 34 s each on one shared H100.", "anneals by molecular dynamics, and relaxations with a learned potential, and not DFT, 2 runs (88 to 102 atoms): 45 to 47 s each on one shared H100.", "search for poses with the learned potential PET-MAD-S 1.6.0 and D3 (102 atoms): 1,607 s on 16 vCPUs (AMD EPYC).", "r²SCAN+rVV10 relaxation, with the learned potential PET-MAD choosing the steps, 10 runs (80 to 102 atoms): 41 to 203 s each on 16 vCPUs (AMD EPYC, Intel Xeon).", "r²SCAN+rVV10 single point, with a search for lower electronic states, 8 runs (80 to 102 atoms): 63 to 162 s each on 16 vCPUs (AMD EPYC, Intel Xeon).", "r²SCAN+rVV10 relaxation of a molecule in the DFT code, with the learned potential PET-MAD choosing the steps, 2 runs (14 to 22 atoms): 30 to 38 s each on 8 vCPUs (AMD EPYC).", "r²SCAN+rVV10 single point of a molecule in the DFT code, with a search for lower electronic states, 2 runs (14 to 22 atoms): 31 to 36 s each on 8 vCPUs (AMD EPYC).", "search for the step's paths with the learned potential PET-MAD and D3(BJ), 2 runs (102 atoms): 3,524 to 3,775 s each on 16 vCPUs (AMD EPYC).", "first guesses at the step's saddles with the learned potential PET-MAD and D3(BJ), 2 runs (102 atoms): 553 to 559 s each on 16 vCPUs (AMD EPYC).", "searches for saddles and their ends with a learned potential, and not DFT, 6 runs (102 atoms): 4 to 618 s each on one shared H100.", "turning groups about their bonds, with no energies, 2 runs: 3 to 5 s each on 4 vCPUs (AMD EPYC).", "checks of the proposed structures with the learned potential PET-MAD and D3(BJ), 2 runs (102 atoms): 364 to 397 s each on 8 vCPUs (AMD EPYC).", "r²SCAN+rVV10 search for saddles and their ends in the DFT code, with the learned potential PET-MAD choosing the steps (102 atoms): 555 s on 32 vCPUs (Intel Xeon).", "rev-vdW-DF2 single point of a molecule in the DFT code, with a search for lower electronic states, 2 runs (14 to 22 atoms): 27 to 34 s each on 8 vCPUs (AMD EPYC).", "optB88-vdW single point of a molecule in the DFT code, with a search for lower electronic states, 2 runs (14 to 22 atoms): 24 to 39 s each on 8 vCPUs (AMD EPYC).", "HSE06-D3(BJ) single point of a molecule in the DFT code, with a search for lower electronic states (22 atoms): 15 s on one H200.", "ωB97M-V single point of a molecule in the DFT code, with a search for lower electronic states (22 atoms): 21 s on one H200.", "HSE06-D3(BJ) single point of a molecule in the DFT code, with a search for lower electronic states (14 atoms): 51 s on 8 vCPUs (AMD EPYC).", "ωB97M-V single point of a molecule in the DFT code, with a search for lower electronic states (14 atoms): 101 s on 8 vCPUs (AMD EPYC).", "rev-vdW-DF2 single point, with a search for lower electronic states, 2 runs (80 to 102 atoms): 68 to 127 s each on 16 vCPUs (AMD EPYC).", "optB88-vdW single point, with a search for lower electronic states, 2 runs (80 to 102 atoms): 48 to 263 s each on 16 vCPUs (AMD EPYC, Intel Xeon).", "HSE06-D3(BJ) single point, with a search for lower electronic states, 2 runs (80 to 102 atoms): 239 to 298 s each on 16 vCPUs (AMD EPYC).", "ωB97M-V single point, with a search for lower electronic states (80 atoms): 1,491 s on 16 vCPUs (AMD EPYC).", "rev-vdW-DF2 single points on 4 structures in the DFT code, with a search for lower electronic states (102 atoms): 302 s on 16 vCPUs (Intel Xeon).", "optB88-vdW single points on 4 structures in the DFT code, with a search for lower electronic states (102 atoms): 753 s on 16 vCPUs (Intel Xeon).", "HSE06-D3(BJ) single points on 4 structures in the DFT code, with a search for lower electronic states (102 atoms): 3,951 s on 16 vCPUs (Intel Xeon).", "ωB97M-V single points on 4 structures in the DFT code, with a search for lower electronic states (102 atoms): 6,320 s on 16 vCPUs (AMD EPYC).", "r²SCAN+rVV10 force constants by finite differences in the DFT code, 8 runs (80 to 102 atoms): 110 to 3,959 s each on 16 vCPUs (AMD EPYC, Intel Xeon).", "r²SCAN+rVV10 force constants by finite differences in the DFT code, 2 runs (14 to 22 atoms): 1,002 to 1,031 s each on 8 vCPUs (AMD EPYC, Intel Xeon).", "r²SCAN+rVV10 search for saddles and their ends in the DFT code, with the learned potential PET-MAD choosing the steps (102 atoms): 1,586 s on 16 vCPUs (Intel Xeon)."]}